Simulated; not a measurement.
{"formula": "Sr2CaAl9", "space_group": "R-3m", "property": "Bader charges", "method": {"name": "r²SCAN, with Bader's analysis of the density", "program": "our DFT code", "known_error": "In our tests on over 100 crystals, our DFT code's and VASP's mean charges of an element differed by 0.01 e in the median, and by about 0.3 e at most, in perchlorates, where our DFT code's match a calculation with all the electrons."}, "notes": ["Sites are numbered by element in the order of the structure's list, and are given only where an element's atoms differ by 0.05 e or more.", "A Bader charge is not an oxidation state: in a salt it's usually smaller, and in an alloy it also counts how the atoms share the space.", "Our own script averages the atoms' charges, and gives any maximum of the density on a bond between two like atoms of a non-metal or metalloid to those atoms.", "Electrons between the atoms, as in an electride, count as an atom's unless the density has a maximum there."], "values": {"mean_charges_e": {"Sr": 1.19, "Ca": 1.35, "Al": -0.42}, "charges_of_unlike_sites_e": {"Al1": -0.5, "Al2": -0.55, "Al3": -0.36}, "mean_basin_volumes_Å3": {"Sr": 19.3, "Ca": 15.3, "Al": 22.7}}, "structure": {"cell": {"a": 5.75, "c": 27.007}, "sites": [["Sr", "6c", 0, 0, 0.1421], ["Ca", "3a", 0, 0, 0], ["Al", "3b", 0, 0, 0.5], ["Al", "6c", 0, 0, 0.3349], ["Al", "18h", 0.1639, 0.8361, 0.2535]], "relaxed_in": "r²SCAN", "starting_structure": "a calculated one from the Alexandria database"}, "ground_state": {"method": "r²SCAN", "program": "our DFT code", "energy_above_hull_meV_per_atom": 65, "magnetic_order": "none"}, "run_times": {"this_property": ["Our DFT code, r²SCAN single point with Bader charges (12 atoms, 392 k-points): 24 s on 4 vCPUs (AMD EPYC)."]}}